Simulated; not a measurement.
{"formula": "La4Fe3Al16", "space_group": "P4/mmm", "property": "electric field gradients and quadrupole couplings", "method": {"name": "r²SCAN", "program": "dft", "known_error": "In our tests on 74 crystals, none a known magnet or with a U, 83 quadrupole couplings lay typically 10% from the measured ones, but small ones can be far off, and in four salts with nearly degenerate d orbitals Fe's Mössbauer splittings were mostly 1.6 to 3 times too large."}, "notes": ["The gradients are for atoms at rest. Vzz is the tensor's principal value of largest size. A coupling is the size of eQVzz/h, for the isotope's tabulated quadrupole moment Q (Stone, IAEA, INDC(NDS)-0833, 2021). A site's number counts its element's sites in the structure's order.", "The remaining notes are on the crystal's structure and ground state.", "r²SCAN puts the magnetic metals Cr, Fe and Co too low in energy beside many of their compounds, so one that has been made can seem unstable, most of all where that element is among its competing phases.", "r²SCAN can give a metal moments that are too large, or that the real one lacks, and can choose the wrong order."], "caution": "Some of these results are doubtful; see the notes after them.", "values": {"sites": {"La": {"Vzz_1e21_V_per_m2": -1.98, "asymmetry": 0.9, "isotope": "139La", "quadrupole_coupling_size_MHz": 9.85, "highest_NQR_line_MHz": 1.93}, "Fe1": {"Vzz_1e21_V_per_m2": null}, "Fe2": {"Vzz_1e21_V_per_m2": 2.05, "asymmetry": 0.75}, "Al1": {"Vzz_1e21_V_per_m2": -0.43, "asymmetry": 0.12, "Vzz_axis": "along c (towards a neighbouring Fe)", "isotope": "27Al", "quadrupole_coupling_size_MHz": 1.53, "highest_NQR_line_MHz": 0.459}, "Al2": {"Vzz_1e21_V_per_m2": 1.94, "asymmetry": 0.03, "Vzz_axis": "along c", "isotope": "27Al", "quadrupole_coupling_size_MHz": 6.87, "highest_NQR_line_MHz": 2.06}, "Al3": {"Vzz_1e21_V_per_m2": 1.25, "asymmetry": 0.2, "Vzz_axis": "along c", "isotope": "27Al", "quadrupole_coupling_size_MHz": 4.43, "highest_NQR_line_MHz": 1.32}, "Al4": {"Vzz_1e21_V_per_m2": 4.07, "asymmetry": 0.19, "Vzz_axis": "at 88° to its shortest bond (to Fe)", "isotope": "27Al", "quadrupole_coupling_size_MHz": 14.4, "highest_NQR_line_MHz": 4.3}}}, "structure": {"cell": {"a": 6.224, "c": 11.561}, "sites": [["La", "4i", 0, 0.5, 0.1922], ["Fe", "1a", 0, 0, 0], ["Fe", "2e", 0, 0.5, 0.5], ["Al", "2g", 0, 0, 0.2201], ["Al", "2h", 0.5, 0.5, 0.1949], ["Al", "4j", 0.2813, 0.2813, 0], ["Al", "8r", 0.248, 0.248, 0.3877]], "relaxed_in": "r²SCAN", "starting_structure": "a guess, made by putting other elements into a known structure and scaling its cell"}, "ground_state": {"method": "r²SCAN", "program": "dft", "energy_above_hull_meV_per_atom": 105, "magnetic_order": "antiferromagnetic"}, "notes_on_the_results": {"notes": ["In 10²¹ V/m², Vzz comes out as +0.12 (asymmetry 0.00) at Fe1. That isn't given as a value, since it changes much with the k-points.", "At Al1, a coarser mesh of k-points changes the gradient by 8%.", "By Löwdin's projections, Al2's p orbital along the axis of Vzz holds 0.62 electrons, and the two across it 0.71 each on average; Al3's p orbital along the axis of Vzz holds 0.66 electrons, and the two across it 0.73 each on average; Al4's p orbital along the axis of Vzz holds 0.56 electrons, and the two across it 0.78 each on average. These counts move charge from anions to cations, so they compare only between sites with like neighbours, and to about 0.03 electron. In our tests such counts followed large changes of a gradient, but not always those of about 10%.", "At La and Fe2, a coarser mesh of k-points may change the gradient by up to a quarter, or by 0.04 × 10²¹ V/m² where it is small.", "The gradients are those of the magnetic state, whose order, uneven filling of the orbitals or slight distortion can give a site a gradient or an asymmetry that the structure's symmetry forbids. Where it makes a site's atoms differ, the largest is given. Vzz runs from −1.98 to +1.80 at La. An NQR line leaves out the hyperfine field of that order, which would split it.", "Where the asymmetry is near 1, Vzz's sign and axis say little.", "The remaining notes are on the crystal's structure and ground state.", "In its magnetic order, a distortion shifts atoms by up to 0.01 Å, which is averaged out in the structure that is given."]}, "run_times": {"this_property": ["r²SCAN single point with electric field gradients, 2 runs (46 atoms, spin-polarised): 74 s (64 k-points) and 2.2 min (144 k-points) on 16 vCPUs (AMD EPYC).", "r²SCAN single point (46 atoms, 128 k-points, spin-polarised): 2.6 min on 16 vCPUs (AMD EPYC).", "Together these used 97 vCPU-minutes."]}}